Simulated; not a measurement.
{"formula": "CaF2", "space_group": "Fm-3m", "property": "an error bar on a formation energy", "method": {"name": "BEEF-vdW's ensemble, starting from the crystal as relaxed in r²SCAN", "program": "VASP 6.6.1", "settings": {"compare": "elements"}, "run_in": "BEEF-vdW", "as_run": ["Energies in BEEF-vdW, by VASP. Each spread is one standard deviation over its ensemble of functionals, with the structures and densities held.", "The crystal was relaxed again in BEEF-vdW, and its volume grew by 6.9%."], "by_quantity": ["formation energy: BEEF-vdW, with its ensemble's spread"], "in_general": "The crystal, its elements and competing phases are relaxed in BEEF-vdW, a trained functional with an ensemble of variants (Wellendorff et al., 2012). Of our 124 nonmagnetic compounds, 65% had a measured enthalpy within one spread. BEEF-vdW's formation enthalpies were 0.18 eV per atom too shallow for insulators, 0.12 for carbides, nitrides and borides, and about right for intermetallics. The spread misses errors that all variants share, as in NiO. VASP gives the energies, their parts, forces and stresses, and ASE makes the ensemble's members from the parts. Our own scripts step the structures to their minima, take differences between phases, and work out the members' spread and shares."}, "notes": ["Energies in BEEF-vdW, by VASP. Each spread is one standard deviation over its ensemble of functionals, with the structures and densities held.", "It wasn't set against any competing phase."], "values": {"formation_energy_in_BEEF-vdW_in_eV_per_atom": -4.085, "spread_of_the_formation_energy_over_BEEF-vdW's_ensemble_in_eV_per_atom": 0.294}, "structure": {"cell": {"a": 5.439}, "sites": [["Ca", "4a", 0, 0, 0], ["F", "8c", 0.25, 0.25, 0.25]], "relaxed_in": "r²SCAN", "starting_structure": "a measured one from the Crystallography Open Database"}, "notes_on_the_results": {"notes": ["The crystal was relaxed again in BEEF-vdW, and its volume grew by 6.9%.", "Formation energy: −4.085 eV per atom, with a spread of 0.294, from fcc Ca (space group Fm-3m) and F₂ molecules."], "on_the_method": {"uncertainty_of_the_calculation": {"formation energy": "0.29 eV per atom"}}}, "run_times": {"this_calculation": ["VASP, BEEF-vdW single point, 2 runs (3 atoms): 9 s (5×5×5 k-mesh, light settings) and 11 s (432 k-points) on 16 vCPUs.", "The learned potential PET-OMat, finite-difference Hessian to precondition DFT's relaxation (3 atoms): 9 s on 4 vCPUs (AMD EPYC).", "VASP, BEEF-vdW relaxation (3 atoms, 5×5×5 k-mesh, 4 steps): 26 s on 16 vCPUs (AMD EPYC).", "VASP, BEEF-vdW single point with its error ensemble, 3 runs: from 14 s (3 atoms, 432 k-points) to 3.0 min (2 atoms, 1 k-point) on 16 vCPUs, summing to 3.5 min.", "Together these used 68 vCPU-minutes."]}}